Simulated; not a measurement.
{"formula": "NiRh2F12", "space_group": "P-1", "property": "altermagnetism and spin splitting", "method": {"name": "r²SCAN+U+rVV10 (U = 2.4 eV on Ni)", "program": "dft", "known_error": "Its classing of a given order agreed with a second analysis for all 137 antiferromagnets in our tests, so it is as sure as the calculated order and structure."}, "notes": ["In the calculated order, spins are opposed in all of the Ni–Rh pairs at 3.60 Å and in none at 3.62 Å. The real crystal's pattern can be another.", "The remaining notes are on the crystal's structure and ground state.", "r²SCAN+U+rVV10 can choose the wrong magnetic order, or give one to a crystal that really has none."], "caution": "The crystal's structure or ground state is in some doubt; see the notes after the results.", "values": {"is_altermagnet": false, "largest_spin_moment_within_a_sphere_μB": 1.74}, "structure": {"cell": {"a": 4.853, "b": 5.304, "c": 8.313, "alpha": 74.29, "beta": 89.48, "gamma": 62.58}, "sites": [["Ni", "1a", 0, 0, 0], ["Rh", "2i", 0.2548, 0.5031, 0.7428], ["F", "2i", 0.0198, 0.2596, 0.1259], ["F", "2i", 0.0341, 0.2587, 0.4409], ["F", "2i", 0.0637, 0.2455, 0.7931], ["F", "2i", 0.4518, 0.7343, 0.7026], ["F", "2i", 0.4648, 0.7445, 0.0526], ["F", "2i", 0.4678, 0.7435, 0.3664]], "relaxed_in": "r²SCAN+U+rVV10 (U = 2.4 eV on Ni)", "starting_structure": "a guess, made by putting other elements into another crystal's structure, and relaxing or resizing it with learned potentials"}, "ground_state": {"method": "r²SCAN+U+rVV10", "program": "dft", "energy_above_hull_meV_per_atom": 0, "magnetic_order": "antiferromagnetic"}, "notes_on_the_results": {"notes": ["It isn't an altermagnet, since a translation takes one spin's atoms to the other's, which makes the two spins' bands the same at every k-point. None of the orders that were searched is one.", "The remaining notes are on the crystal's structure and ground state.", "The crystal has moments on Rh, which has no U, and in our tests on such compounds the gap in r²SCAN+U+rVV10 was typically a third of HSE06's.", "The ground state leaves out spin–orbit coupling, which is strong on Rh, and can change or remove the moments, and with them the order and any gap."]}}